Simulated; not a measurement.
{"formula": "CuPaBO5", "space_group": "C2/c", "property": "refractive index and optical absorption", "method": {"name": "r²SCAN by independent particles, moved to HSE06's gap, without excitons, local fields, phonons or spin–orbit coupling", "program": "dft", "known_error": "We have no test on magnets, and in our tests on 54 other crystals with direct gaps over 1.2 eV, it missed the refractive index measured below the gap by 3% on average."}, "notes": ["The onsets share the error of HSE06's gap. In our tests on nine magnetic oxides of copper, HSE06's gap was always wider than the measured one, by 1.4 eV on average.", "The remaining notes are on the crystal's structure and ground state.", "Few compounds of Pa have been made, so a missing competing phase is likelier than usual.", "r²SCAN binds monovalent Cu in oxides too weakly against divalent Cu and the metal, by about 0.1 eV for each Cu atom in our test against measurement. So it makes Cu₂O unstable against CuO and Cu, though the real one is stable.", "r²SCAN can choose the wrong magnetic order, or give one to a crystal that really has none."], "caution": "The crystal's structure or ground state is in some doubt; see the notes after the results.", "structure": {"cell": {"a": 6.5, "b": 8.408, "c": 6.423, "beta": 97.49}, "sites": [["Cu", "4a", 0, 0, 0], ["Pa", "4e", 0, 0.3721, 0.25], ["B", "4e", 0, 0.7327, 0.25], ["O", "4e", 0, 0.1269, 0.25], ["O", "8f", 0.0824, 0.3768, 0.9206], ["O", "8f", 0.1573, 0.1622, 0.6749]], "relaxed_in": "r²SCAN", "starting_structure": "a calculated one from the Alexandria database"}, "values": {"refractive_index_at_long_wavelengths": 2.05, "electronic_permittivity": 4.22, "refractive_index_at_589_nm": 2.1, "refractive_index_at_589_nm_by_polarisation": {"at 8° from a": 2.02, "nearly perpendicular to the ab plane": 2.13, "along b": 2.16}, "birefringence_at_long_wavelengths": 0.129, "birefringence_at_589_nm": 0.142, "abbe_number": 30, "onset_of_direct_absorption_at_1_per_μm_eV": 3.94, "onset_above_band_gap_eV": 0.21, "onset_of_direct_absorption_at_10_per_μm_eV": 4.99, "direct_absorption_at_589_nm_per_μm": 0, "efficiency_of_an_ideal_solar_cell_0.5_μm_thick_by_direct_absorption_percent": 0.1}, "ground_state": {"method": "r²SCAN", "program": "dft", "energy_above_hull_meV_per_atom": 60, "magnetic_order": "antiferromagnetic"}, "notes_on_the_results": {"notes": ["Every transition is moved up by 2.26 eV, which makes the least direct gap 3.80 eV, as in HSE06. The band gap in HSE06 is 3.73 eV, and without phonons nothing is absorbed between the two.", "The transition across r²SCAN's least direct gap is forbidden or nearly so: its Kane energy 2|p|²/m is under 0.01 eV. No transition at that point up to 3.0 eV higher has a mean Kane energy of 1 eV.", "Some polarisation reaches 1 per μm at 3.90 eV, and at 3.98 eV all of them do, a spread of 0.08 eV. The first polarisation lies along b and the last at 18° from c, 90° apart.", "Up to 11 eV, the mean ε₂, smoothed by 0.1 eV, has peaks of 0.47 at 4.1 eV, 0.64 at 4.6 eV and 4.1 at 6.5 eV.", "The shift exceeds the gap that it corrects, so the strength of the absorption near the edge is uncertain. Where that absorption is strong, the index is uncertain too, even at long wavelengths. In a magnet one shift for all transitions is crude, and those within an ion's own shell, which colour many such crystals, are missing. Local fields, which are strong in a molecule or a molecular ion, would lower the index most along its bonds, and can halve the birefringence. If p, d or f levels of Pa form a band edge, spin–orbit coupling mixes them, which can brighten a weak or forbidden transition, though not one that parity forbids, and can shrink the spread between polarisations. r²SCAN misplaces the f levels of Pa, so the transitions from or to them are unreliable.", "The remaining notes are on the crystal's structure and ground state.", "Without a U, the gap in r²SCAN of a compound with moments on an open d shell can be several times too narrow."]}, "run_times": {"this_property": ["HSE06 single point with band energies (32 atoms, 24 k-points, bands at 5 k-points, spin-polarised): 12 min on 16 vCPUs (Intel Xeon).", "r²SCAN single point with independent-particle optics, 2 runs (32 atoms, 120 k-points, spin-polarised): 26 s (1 k-point for the optics, 91 empty bands) and 45 min (130 empty bands, k·p interpolation between the k-points) on 16 vCPUs.", "Together these used 15 vCPU-hours."]}}